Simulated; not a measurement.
{"formula": "Li5AlO4", "space_group": "Pmmn", "property": "large polarons", "method": {"name": "r²SCAN, by Fröhlich's model and Feynman's solution of it, from the band masses, the Born charges and the vibrations at Γ", "program": "dft", "known_error": "In our tests on six simple semiconductors and halides, the electrons' coupling lay within 20% of the value that follows from measurements in five (listed by Devreese, arXiv:cond-mat/0004497) and was half of it in CuCl (whose measured phonon we took from memory), and holes, edges of d or f bands and compounds of Pb, Bi or Po weren't tested."}, "notes": ["Masses are in electron masses, at the polar phonons' energy from each band edge, and α is the Fröhlich coupling. The model leaves out short-range forces, which can trap a carrier whatever its α.", "Here k is in the reciprocal vectors of the cell that is given.", "The remaining notes are on the crystal's structure and ground state.", "A real form can lie above another if it is made at high pressure or temperature. DFT can also misrank two forms, as r²SCAN puts rutile above anatase, and hcp Co above bcc.", "The gap in r²SCAN is typically 20 to 30% too narrow, by our tests."], "values": {"electron_frohlich_coupling": 2.27, "electron_polaron_binding_meV": 199, "electron_polaron_mass_m_e": 0.94, "hole_frohlich_coupling": null, "hole_polaron_binding_meV": null, "hole_polaron_mass_m_e": null, "mean_longitudinal_polar_phonon_meV": 85}, "structure": {"origin_choice": 2, "cell": {"a": 6.272, "b": 6.386, "c": 4.594}, "sites": [["Li", "2a", 0.25, 0.25, 0.2062], ["Li", "8g", 0.011, 0.5524, 0.2544], ["Al", "2b", 0.25, 0.75, 0.7752], ["O", "4e", 0.25, 0.5173, 0.9847], ["O", "4f", 0.5133, 0.25, 0.4308]], "relaxed_in": "r²SCAN", "starting_structure": "a calculated one from the Materials Project"}, "ground_state": {"method": "r²SCAN", "program": "dft", "energy_above_hull_meV_per_atom": 6, "magnetic_order": "none"}, "notes_on_the_results": {"notes": ["ε∞ is 2.66 and ε₀ is 6.95, and 1/ε∞ − 1/ε₀, as a mean over directions, is 0.231. The longitudinal polar modes that screen most lie between 55 and 106 meV.", "Electrons, at Γ: the conductivity mass is 0.60, and α uses ⟨√m⟩² = 0.59. Summed over the polar modes, α is 2.27, and with a mean phonon of 85 meV the length √(ħ/2mω) is 8.7 Å. The polaron is bound by 199 meV, and its mass is 0.94.", "Holes, at a point near k = (0.15, 0, 0.47): the conductivity mass is 6.7, and α uses ⟨√m⟩² = 6.8. Summed over the polar modes, α is 7.56, and with a mean phonon of 86 meV the length √(ħ/2mω) is 2.6 Å. The polaron is bound by 771 meV, and its mass is 270. With the band's anisotropy, the coupling adds to the polaron's mass, to first order, as α = 10.70 would in a round band. By direction and band, the masses run from about 1.8 to 19 or more, so one mass stands for them only roughly. The polaron's binding and mass are unsure, since so strongly coupled a carrier may well trap itself and hop, which a large polaron's model doesn't describe. Many carriers would lie further from the edge than the band was followed, so the conductivity mass and the polaron's mass are rough. None of these numbers for the holes counts as a value, since in r²SCAN another valley at Γ, or a flat stretch of the band, lies within 0.05 eV of their edge, and the model leaves that out.", "Each band within 0.12 eV of an edge is calculated out to 0.4 Å⁻¹ from it, and interpolated smoothly between the calculated directions. The conductivity mass is from the carriers' mean squared speed in those bands, by Boltzmann's weights. Their kT is set to two fifths of the phonons' energy, so that a parabolic band's current would be carried at that energy.", "For the coupling and the range of masses, a band is taken as a parabola in each direction, which understates α and the polaron's mass where it flattens further out. Where it doesn't reach the phonons' energy, the parabola is fitted where it comes nearest to that, and is rough. In the coupling, a split-off band counts by its Boltzmann factor at 300 K, or is left out if it's over 0.04 eV away and flat in some direction. A polaron's mass is the conductivity mass times the factor that Feynman's whole solution gives for the ellipsoid that best fits its band.", "The remaining notes are on the crystal's structure and ground state.", "The crystal lies 6 meV per atom above another structure of this formula, one from the Materials Project in space group Pbca."]}, "run_times": {"this_property": ["r²SCAN DFPT Γ-point phonons, permittivity and Born charges with their ground state (20 atoms, 48 k-points, further k-points of its own for the field's response): 31 s on 16 vCPUs (Intel Xeon).", "r²SCAN single point with band energies, 2 runs (20 atoms, 48 k-points): 6 s (bands at 56 k-points) and 9 s (bands at 197 k-points) on 16 vCPUs (Intel Xeon).", "r²SCAN single point with band energies, 3 runs (20 atoms, 48 k-points): from 6 s (bands at 1 k-point) to 9 s (bands at 4 k-points) on 4 vCPUs (Intel Xeon), summing to 24 s.", "Together these used 14 vCPU-minutes."]}}